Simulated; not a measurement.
{"formula": "CoGaCrO4", "space_group": "P4_122", "property": "Bader charges", "method": {"name": "r²SCAN+U (U = 2.3 eV on Co and 1 eV on Cr), with Bader's analysis of the density", "program": "our DFT code", "known_error": "In our tests on over 100 crystals, our DFT code's and VASP's mean charges of an element differed by 0.01 e in the median, and by about 0.3 e at most, in perchlorates, where our DFT code's match a calculation with all the electrons."}, "notes": ["A Bader charge is not an oxidation state: in a salt it's usually smaller, and in an alloy it also counts how the atoms share the space.", "Our own script averages the atoms' charges, and gives any maximum of the density on a bond between two like atoms of a non-metal or metalloid to those atoms.", "The remaining notes are on the crystal's structure and ground state.", "In our tests on oxides, the gap in r²SCAN with a U missed measured ones by 0.5 eV on average, and was about as often too wide as too narrow.", "r²SCAN+U can choose the wrong magnetic order, or give one to a crystal that really has none."], "values": {"mean_charges_e": {"Co": 1.37, "Ga": 1.98, "Cr": 1.86, "O": -1.3}, "mean_basin_volumes_Å3": {"Co": 11.2, "Ga": 6.9, "Cr": 7.7, "O": 11.8}}, "structure": {"cell": {"a": 5.915, "c": 8.361}, "sites": [["Co", "4c", 0.2515, 0.2515, 0.375], ["Ga", "4a", 0, 0.2482, 0], ["Cr", "4b", 0.5, 0.2484, 0], ["O", "8d", 0.0223, 0.2488, 0.7625], ["O", "8d", 0.249, 0.4741, 0.9883]], "relaxed_in": "r²SCAN+U (U = 2.3 eV on Co and 1 eV on Cr)", "starting_structure": "a calculated one from the Open Quantum Materials Database"}, "ground_state": {"method": "r²SCAN+U", "program": "our DFT code", "energy_above_hull_meV_per_atom": 2, "magnetic_order": "ferrimagnetic"}, "run_times": {"this_property": ["Our DFT code, r²SCAN+U single point with Bader charges (28 atoms, 192 k-points, spin-polarised): 73 s on 16 vCPUs (AMD EPYC)."]}}